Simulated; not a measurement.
{"step": "IrF* → Ir* + F*", "covered_by": "O*, 12 in the cell, or 11.0 a nm²", "face": "Ir(211)", "about": "Part of a network of reactions for the thermal atomic layer deposition of Ir on itself. The slab was cut from the crystal at rev-vdW-DF2's lattice (a = 3.859 Å), and is 8.5 Å thick, with its lowest 50% of atoms held. It has (111) terraces three atoms wide, between (100) steps. In rev-vdW-DF2's tests of this slab with Cl, CO and an adatom, a finer k-mesh than the energies' moved an energy of adsorption by up to 0.008 eV (0.4%), a wider cell (where the site was the same) by 0.009 eV (0.5%), and more held layers by 0.02 eV (1.2%), where the percentages are of those energies' mean size.", "method": "Plane-wave PAW DFT in our DFT code. rev-vdW-DF2 made the structures and vibrations, from starts that learned potentials proposed, and r²SCAN+rVV10, optB88-vdW and RPBE are single points on those structures. optB88-vdW is close kin to rev-vdW-DF2, so their agreement shows little. RPBE has no dispersion, so it binds large fragments too weakly, to the slab and to each other. A star marks what is adsorbed. Energies are electronic, with no zero-point energy unless they say so. PET-MAD ran with D3 dispersion. The slab is Ir72, with its lowest 36 atoms held, in a cell of 1.09 nm² by 25 Å, with a dipole correction. Its k-mesh is 2×2 shifted for structures and 3×3 shifted for energies, which are extrapolated from a Gaussian smearing of 0.2 eV. Each energy had a search for lower electronic states. rev-vdW-DF2's also tested for a magnet, and the other methods have spin only where it found one. In a bond or a structure the slab's atoms are marked (s) and the layer's (l), and z is from the slab's highest atom under the layer alone. Atoms count as bonded within 1.22 times the sum of their covalent radii plus 0.1 Å, and hollows of different stacking aren't told apart. Wavenumbers are with the slab held still, so by the reduced mass the stretch of a bond to one of its atoms is too low, by up to about half where that atom is much the lighter. The layer is held still too, so the stretch of a heavy atom's bond to one of its light atoms can be several times too low. The layer's copies are spectators, and whatever the equation names is added to them. Every structure has that same count, which stay whole on the slab but are arranged anew, and its energy is taken against the layer alone, as its own search arranged it, which needn't be the lowest way. What is added can squeeze the spectators into the rest of a small cell, which can cost more than on a wide face at this coverage. Only a metal atom that is added, bare or in a complex, may bond to spectators, and not if one of its ligands is their like. Any other bond to one counts as another species, and so as another step. Whether such a layer would form, or last at a process's temperature, isn't tested here. Each reactant and product is at its lowest found, in a cell of its own with the whole layer.", "the_layer_alone_in_rev-vdW-DF2": {"copies_by_their_bonds": {"O to 3 Ir": 6, "O to 2 Ir": 6}}, "search": "The learned potential PET-MAD began 18 scans and 40 guesses with the bonds half made, tried tops in 80 further arrangements of the spectators, and refined the lowest. DFT tried 2 of its lowest paths, and a lower one may exist. Moves between sites, of the spectators too, are taken to be faster than the step.", "known_errors": ["Against 15 barriers of small molecules on Ru, Rh, Ir and NiAl, derived from measurements (three are those of functionals that match molecular beams, one of them RPBE), the mean absolute error was 0.41 eV (46% of the mean size) in rev-vdW-DF2, 0.50 (55%) in r²SCAN+rVV10, 0.35 (39%) in optB88-vdW and 0.16 (18%) in RPBE. On average rev-vdW-DF2 put the 7 from the gas 0.56 eV (77%) too low, the 5 splittings on the surface 0.29 eV (31%) too low and the 3 recombinations 0.28 eV (22%) too high. In rev-vdW-DF2, 29 differences between them of over 0.2 eV (0.87 on average) were 58% off, and 86% had the right sign. So rev-vdW-DF2 missed our pass mark (0.2 eV and 25%, with differences under 50% off and 85% right in sign). RPBE met it. Trends between faces are barely tested. No measured case had a halogen, a precursor or a large ligand, or was on Mo or a silicide.", "In all 26 whole reactions that were checked against tabulated enthalpies (of metal halides, carbonyls and RuO₄), all four methods put the way from the gaseous precursor to the film too far uphill, by a mean 1.6 to 1.9 eV a molecule (47% to 57% of the mean size). Their spread doesn't show this error, and how it's shared among the steps is unknown.", "That check is of clean faces. Among spectators only two values were checked, water's binding among O on Ru and CO's barrier to burning among O on Rh (with 0.44 of a layer, against the measured 0.5), and the mean absolute error was 0.18 eV (20% of the mean size) in rev-vdW-DF2, 0.33 (37%) in r²SCAN+rVV10, 0.18 (21%) in optB88-vdW and 0.27 (30%) in RPBE. These are too few for a pass.", "A lower arrangement may exist. A fragment that is no step's reactant has seldom had such a start.", "Of 161 random states and tops on covered faces, a search twice as long from another seed found one lower by over 0.1 eV for 29 (18%), by 1.12 eV at most, and only a higher one for 25. It found one for 1 of the 2 that had none.", "In 14 random cases with no spin in the narrower cells, VASP's r²SCAN+rVV10 gave the saddles' heights over their two ends within 0.008 eV of this program's on average (1.0% of their mean size), and 0.04 eV at worst."], "outcome": "The top is a saddle that was converged on DFT's forces, with a negative curvature along its mode. DFT relaxations from its two sides gave the structures before and after it. Those could stop at 0.05 eV/Å, so either may be a shelf and no true minimum.", "top_above_the_reactants_eV": {"covered": {"rev-vdW-DF2": 0.49, "r²SCAN+rVV10": 0.44, "optB88-vdW": 0.42, "RPBE": 0.62, "range": "0.20 eV, 41% of their mean size (0.07 eV without RPBE)"}, "clean": {"rev-vdW-DF2": 0.82, "r²SCAN+rVV10": 0.81, "optB88-vdW": 0.8, "RPBE": 0.88}}, "top_above_the_products_eV": {"covered": {"rev-vdW-DF2": 0.35, "r²SCAN+rVV10": 0.3, "optB88-vdW": 0.26, "RPBE": 0.72, "range": "0.46 eV, 113% of their mean size (0.09 eV without RPBE)"}, "clean": {"rev-vdW-DF2": 0.42, "r²SCAN+rVV10": 0.47, "optB88-vdW": 0.41, "RPBE": 0.36}}, "reaction_energy_eV": {"covered": {"rev-vdW-DF2": 0.14, "r²SCAN+rVV10": 0.15, "optB88-vdW": 0.16, "RPBE": -0.1, "range": "0.26 eV, 189% of their mean size (0.02 eV without RPBE)", "signs": "differ, but only by RPBE's"}, "clean": {"rev-vdW-DF2": 0.41, "r²SCAN+rVV10": 0.34, "optB88-vdW": 0.38, "RPBE": 0.52}}, "rise_of_the_top_from_the_clean_face_eV": {"rev-vdW-DF2": 1.61, "r²SCAN+rVV10": 1.73, "optB88-vdW": 1.47, "RPBE": 1.59, "range": "0.26 eV, 16% of their mean size (0.26 eV without RPBE)", "signs": "agree"}, "rates": {"about": "By transition-state theory, at kT/h over the highest in free energy of the top and the two sides, with no tunnelling, diffusion or count of equivalent paths. Where two fragments meet, a constant is per site, and is to be multiplied by both coverages. The adsorbate's atoms vibrate harmonically on a rigid slab, with imaginary modes and those under 50 cm⁻¹ raised to that, which understates the entropy of what is loosely bound. They leave out the layer's own vibrations and the entropy of its arrangements.", "°C": [200, 300, 400], "forward": {"rev-vdW-DF2_zero_point_change_to_the_top_eV": 0.0, "rev-vdW-DF2_prefactor_over_the_top_at_300_°C_per_s": "7.8e+11", "log10_rate_constant_per_s": {"rev-vdW-DF2": [6.7, 7.6, 8.3], "r²SCAN+rVV10": [7.2, 8.0, 8.6], "optB88-vdW": [7.5, 8.2, 8.8], "RPBE": [5.3, 6.5, 7.3], "range": [2.2, 1.7, 1.5], "range_without_RPBE": [0.8, 0.6, 0.5]}}, "backward": {"rev-vdW-DF2_zero_point_change_to_the_top_eV": -0.01, "rev-vdW-DF2_prefactor_over_the_top_at_300_°C_per_s": "4.5e+12", "log10_rate_constant_per_s": {"rev-vdW-DF2": [9.0, 9.6, 10.1], "r²SCAN+rVV10": [9.5, 10.1, 10.5], "optB88-vdW": [9.9, 10.4, 10.8], "RPBE": [5.1, 6.4, 7.4], "range": [4.8, 4.0, 3.4], "range_without_RPBE": [0.9, 0.8, 0.7]}}}, "in_rev-vdW-DF2": {"apart": {"IrF*": "Ir to 5 Ir", "Ir*": "Ir to 5 Ir; Ir to a spectator's O (×2)", "F*": "F to 2 Ir"}, "along_the_path": {"before": {"eV_against_the_top_on_the_structures_mesh": -0.07, "parting_Ir1–F2_Å": 2.32, "bonded": "Ir to 3 Ir; F to 1 Ir; Ir to a spectator's O (×2)"}, "top": {"eV_against_the_top_on_the_structures_mesh": 0.0, "parting_Ir1–F2_Å": 2.91, "bonded": "Ir to 3 Ir; F to 1 Ir; Ir to a spectator's O (×2)"}, "after": {"eV_against_the_top_on_the_structures_mesh": -0.17, "parting_Ir1–F2_Å": 3.23, "bonded": "Ir to 3 Ir; F to 2 Ir; Ir to a spectator's O (×2)"}}, "at_the_top": {"bonds_to_the_slab_Å": {"Ir1–Ir(s)": [2.52, 2.59, 2.64], "F2–Ir(s)": [1.99]}, "bader_charge_e": 0.24, "bader_charges_e": {"Ir1": 0.8, "F2": -0.56}, "work_function_eV": {"the_layer_alone": 6.22, "with_it": 6.66}, "wavenumbers_cm-1": "79i 117 152 156 229 471", "to_the_nearest_spectators_Å": ["Ir1–O(l) 1.81", "Ir1–O(l) 2.01", "F2–O(l) 2.64"], "structure_Å": "Ir1 0.00 0.00 0.78; F2 -2.60 -0.69 1.89; Ir(s) -0.81 0.31 -1.66; Ir(s) 1.64 1.14 -0.94; Ir(s) -2.04 -1.30 0.08; O(l) -0.46 1.73 1.10; O(l) 1.04 -1.67 0.37; O(l) -3.37 -2.80 0.51"}}, "doubts": ["Some of these results are doubtful; see the notes after them."], "notes_on_the_results": {"doubts": ["In rev-vdW-DF2 1 of 4 starts of Ir* didn't stay as they were. The lowest of those bonded to a spectator, or changed or pushed off one, 0.17 eV below the given state, which may be short-lived."]}, "run_times": ["a search for a fragment's layers with the learned potential PET-MAD (94 atoms): 4,144 s on 16 vCPUs (AMD EPYC).", "anneals by molecular dynamics, and relaxations with a learned potential, and not DFT (84 atoms): 70 s on one shared H100.", "relaxations with a learned potential, and not DFT (84 atoms): 2 s on one shared H100.", "rev-vdW-DF2 relaxation of a slab in our DFT code, 5 runs (84 atoms): 65 to 183 s each on 16 vCPUs (AMD EPYC, Intel Xeon).", "rev-vdW-DF2 single point on a slab in our DFT code, with a search for lower electronic states, 3 runs (84 to 86 atoms): 152 to 490 s each on 16 vCPUs (AMD EPYC, Intel Xeon).", "a search for a fragment's poses with the learned potential PET-MAD (74 atoms): 228 s on 16 vCPUs (Intel Xeon).", "a search for a step's saddles with the learned potential PET-MAD, 2 runs (74 to 86 atoms): 439 to 1,179 s each on 16 vCPUs (AMD EPYC).", "a search for a fragment's poses among spectators with the learned potential PET-MAD (86 atoms): 244 s on 16 vCPUs (Intel Xeon).", "rev-vdW-DF2 search for a saddle and its ends in our DFT code, with the learned potential PET-MAD choosing the steps (86 atoms): 1,244 s on 16 vCPUs (AMD EPYC).", "r²SCAN+rVV10 single point on a slab in our DFT code, with a search for lower electronic states, 2 runs (84 to 86 atoms): 185 to 334 s each on 16 vCPUs (AMD EPYC, Intel Xeon).", "optB88-vdW single point on a slab in our DFT code, with a search for lower electronic states, 2 runs (84 to 86 atoms): 70 to 72 s each on 16 vCPUs (AMD EPYC).", "RPBE single point on a slab in our DFT code, with a search for lower electronic states, 2 runs (84 to 86 atoms): 35 to 55 s each on 16 vCPUs (AMD EPYC).", "rev-vdW-DF2 force constants of an adsorbate by finite differences in our DFT code (86 atoms): 248 s on 16 vCPUs (AMD EPYC)."]}